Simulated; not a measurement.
{"formula": "CsLuCuSe3", "space_group": "P2_1/m", "property": "relaxed structure and formation energy", "method": {"name": "r²SCAN+rVV10", "program": "dft"}, "notes": ["A learned potential took the relaxation's first steps, and DFT finished it. No distortion of lower symmetry was looked for, except any that an order of spins or orbitals brings, so the crystal may be unstable against one.", "The hull is built from a list of measured and predicted phases of these elements, in the same method. Most of those were relaxed by a learned potential and then loosely by DFT, which in a few left the potential's cell as it was.", "In our tests the cohesive energies of 22 transition metals missed by 0.4 eV per atom on average, and a compound carries its elements' errors in proportion.", "The states at the Fermi level are averaged over about 0.1 eV.", "A label such as Se1 counts that element's sites, in the structure's order.", "The formation energy is relative to bcc Cs, hcp Lu (ferromagnetic in r²SCAN+rVV10, unlike the real metal; the moments lower that metal by about 25 meV per Lu atom), fcc Cu and trigonal Se.", "Our list of phases has no other structure of this formula, so none was compared."], "values": {"formation_energy_eV_per_atom": -1.356, "energy_above_hull_meV_per_atom": 36, "cohesive_energy_eV_per_atom": 4.29, "band_gap_eV": 0.0, "states_at_fermi_level_per_eV_per_atom": 0.55, "unenhanced_sommerfeld_coefficient_mJ_per_K2_per_mol_of_atoms": 1.29, "density_g_per_cm3": 5.83, "volume_Å3_per_atom": 28.86, "magnetic_order": "none", "dimensions_of_bonding": 3, "is_polar": false, "nearest_neighbours_Å": {"Cu–Se": 2.41, "Lu–Se": 2.76, "Cs–Se": 3.57}, "neighbours": {"Cs": "7 Se at 3.57 to 3.66 Å", "Lu": "6 Se at 2.76 to 2.85 Å [LuSe₆ octahedron, angles 86 to 95°]", "Cu": "4 Se (2 at 2.41 and 2 at 2.42 Å) and 2 Cu at 2.89 Å [CuSe₄ tetrahedron]", "Se1": "1 Cu at 2.41 Å, 2 Lu at 2.78 Å and 3 Cs (1 at 3.59 and 2 at 3.61 Å)", "Se2": "3 Lu (1 at 2.76 and 2 at 2.80 Å) and 2 Cs at 3.57 Å", "Se3": "3 Cu (1 at 2.41 and 2 at 2.42 Å), 1 Lu at 2.85 Å and 2 Cs at 3.66 Å"}, "shortest_distances_of_other_pairs_Å": {"Lu–Cu": 3.34, "Lu–Lu": 3.92, "Cs–Cs": 3.99}, "lowest_mixture_of_other_formulas": [{"formula": "CsCu3Se3", "space_group": "Pm-3n", "share_of_atoms": 0.389, "formation_energy_eV_per_atom": -0.552, "structure_is_from": "Alexandria"}, {"formula": "CsLu3Se5", "space_group": "Pnma", "share_of_atoms": 0.312, "formation_energy_eV_per_atom": -2.071, "structure_is_by_analogy": true}, {"formula": "CsLuSe2", "space_group": "P6_3/mmc", "share_of_atoms": 0.25, "formation_energy_eV_per_atom": -1.973, "structure_is_by_analogy": true}, {"formula": "Cs2Se5", "space_group": "P2_12_12_1", "share_of_atoms": 0.049, "formation_energy_eV_per_atom": -0.75, "structure_is_from": "the Materials Project"}], "energy_above_that_mixture_meV_per_atom": 36}, "structure": {"cell": {"a": 9.538, "b": 3.994, "c": 9.893, "beta": 113.21}, "sites": [["Cs", "2e", 0.2211, 0.25, 0.2538], ["Lu", "2e", 0.6755, 0.25, 0.1371], ["Cu", "2e", 0.0805, 0.25, 0.6081], ["Se", "2e", 0.122, 0.25, 0.8644], ["Se", "2e", 0.517, 0.25, 0.8353], ["Se", "2e", 0.8124, 0.25, 0.4505]], "relaxed_in": "r²SCAN+rVV10", "before_relaxation": {"source": "a calculated one from the Open Quantum Materials Database", "space_group": "P2_1/m", "cell": {"a": 9.666, "b": 4.04, "c": 10.095, "beta": 113.81}, "sites": [["Cs", "2e", 0.215, 0.25, 0.2471], ["Lu", "2e", 0.6723, 0.25, 0.1416], ["Cu", "2e", 0.0818, 0.25, 0.6041], ["Se", "2e", 0.1268, 0.25, 0.8593], ["Se", "2e", 0.523, 0.25, 0.8401], ["Se", "2e", 0.8089, 0.25, 0.4534]]}}, "notes_on_the_results": {"notes": ["Through its 6 Se, Lu shares edges with 4 Lu and 2 Cu, and a corner with 1 Cu. Through its 4 Se, Cu shares edges with 2 Lu and 2 Cu, and corners with 1 Lu and 2 Cu (Cu–Se–Cu 112°). That count leaves out Cs.", "No lower state came from starting with parallel or opposed spins."], "on_the_method": {"known_error": "On compounds with a large volume per atom in our tests, it missed measured formation enthalpies by 0.06 eV per atom and volumes by 1.7% on average. Its competing phases and elements may have used any of our builds. Put on one zero, their energies agreed within 0.13 meV per atom in nine of ten, but about one magnetic run in fifty ended in another state."}}, "run_times": {"relaxation_and_ground_state": ["The learned potential PET-MAD, first guess at the structure, which DFT may not use (12 atoms): 14 s on 4 vCPUs (Intel Xeon).", "r²SCAN+rVV10 single point (12 atoms, 32 k-points, spin-polarised): 41 s on 4 vCPUs (Intel Xeon).", "r²SCAN+rVV10 single point, 11 runs: from 11 s (12 atoms, 100 k-points, light settings) to 1.7 min (24 atoms, 60 k-points, spin-polarised, light settings) on 16 vCPUs (Intel Xeon), summing to 5.2 min.", "r²SCAN+rVV10 relaxation (12 atoms, 120 k-points, 6 steps): 22 s on 16 vCPUs (Intel Xeon).", "r²SCAN+rVV10 single point with band energies (12 atoms, 140 k-points, bands at 193 k-points): 30 s on 16 vCPUs (Intel Xeon).", "Together these used 1.7 vCPU-hours."]}}